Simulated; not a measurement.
{"formula": "Zn2TiO4", "space_group": "P4_322", "property": "point defect", "of": {"defect": "Zn vacancy", "site": ["Zn", "4a", 0, 0.2432, 0]}, "method": {"name": "HSE06 supercell at one k-point, with the atoms held where r²SCAN left them after a search in PBEsol, and corrected for its size", "program": "VASP 6.6.1, with our DFT code for the band gap and the permittivities, and pydefect 0.10.1 for the correction", "known_error": "This sort of defect wasn't checked systematically, but donors' levels deeper than 0.1 eV were 0.3 eV from measured ones on average, and anion vacancies' 0.5 eV."}, "notes": ["VASP then ran HSE06 on six of the defect's structures and on the perfect cell, with the atoms held. Those are the states that were stable in r²SCAN or might become so, and the hybrid hasn't tested any other charge. The valence-band top is the perfect cell's highest level, moved by r²SCAN's step from its k-point to the true top, and the gap of 4.2 eV is HSE06's by our DFT code.", "At a charge of 0 or above, the vacancy's holes can bond the anions around it in many ways. So further starting structures brought those anions together, or moved one towards the empty site. The most promising new structures, if any, were also relaxed in r²SCAN, and count where it finds them clearly lower. A still lower one isn't ruled out.", "Each charge's spin was chosen at a k-point that splits degenerate levels, and in PBEsol unless another came close there, so a higher one may be the true one. Only the nearest neighbours are listed, so longer bonds may be left out.", "The remaining notes are on the crystal's structure and ground state.", "The gap in r²SCAN is typically 20 to 30% too narrow, by our tests."], "caution": "Some of these results are doubtful; see the notes after them.", "values": {"host_band_gap_eV": 4.16, "stable_charges": null, "transition_levels": [{"charges": "+3/+2", "above_valence_band_eV": 0.41, "below_conduction_band_eV": 3.75}, {"charges": "+2/+1", "above_valence_band_eV": 0.81, "below_conduction_band_eV": 3.35}, {"charges": "+1/-2", "above_valence_band_eV": null, "below_conduction_band_eV": null}]}, "structure": {"cell": {"a": 5.999, "c": 8.38}, "sites": [["Zn", "4a", 0, 0.2432, 0], ["Zn", "4c", 0.2534, 0.2534, 0.625], ["Ti", "4b", 0.5, 0.2376, 0], ["O", "8d", 0.0244, 0.2646, 0.2503], ["O", "8d", 0.265, 0.4844, 0.0168]], "relaxed_in": "r²SCAN", "starting_structure": "a measured one from the Crystallography Open Database"}, "ground_state": {"method": "r²SCAN", "program": "our DFT code", "energy_above_hull_meV_per_atom": 13, "magnetic_order": "none"}, "notes_on_the_results": {"notes": ["Charges from +4 to −2 were calculated, in a supercell of 112 atoms whose images lie 11.9 Å apart. There, at one mean-value k-point, away from Γ, VASP relaxed 52 defect structures with PBEsol, and then, with r²SCAN, the best at each charge that the defect held. A relaxation stops, often at its first step in the second functional, once it is predicted to gain under 4 meV more in the first or 8 meV in the second, and that gain is counted. One that runs out of steps may have up to 50 meV left. The size correction (after Kumagai and Oba) uses a static permittivity of 20 to 27 by axis. Of two sites it is on the one that is lowest at a charge of −2, by 0.88 eV in PBEsol. Its other charges were started only there, and on another site its levels may differ.", "The study in r²SCAN has these doubts. The closed shell at a charge of 0 came out unstable beside a stable open one, from whose structure it wasn't started. So a lower form or spin of it may have been missed, and its energy and levels aren't settled. With the Fermi level at the valence-band top, Ti on Zn's site and a distant vacancy of Ti together cost 1.3 eV less, so there this vacancy may turn into such a pair. The hybrid ran only on its structures, so a level beside a charge of 0 isn't settled here either.", "As the Fermi level rises through the gap, the defect's charge seems to go from +3 to +2, then +1, then −2. (+3/+2) lies 0.41 eV above the valence-band top and 3.75 eV below the conduction-band bottom. (+2/+1) lies 0.81 eV above the valence-band top and 3.35 eV below the conduction-band bottom. (+1/−2) isn't settled, and came out 1.01 eV above the valence-band top and 3.15 eV below the conduction-band bottom. It takes more than one electron at once (negative U), and there the charge 0 lies 0.27 eV higher and −1 lies 0.21 eV higher.", "Counting from the valence-band top, the study from r²SCAN's energies, in the same gap, has (+3/+2) at 0.51 eV; (+2/+1) at 0.79 eV; (+1/−2) at 0.89 eV. Not all of that study's levels are settled.", "At a charge of −2, its 6 nearest O (at first 2.06 to 2.15 Å away) move about 0.1 Å outwards. At a charge of +1, with one unpaired electron and 91% of the atoms' spin on two O, one O atom nearby moves 1.1 Å, and then has 1 O at 1.34 Å, while one other O atom moves 0.8 Å. At a charge of +2, with two unpaired electrons and 93% of the atoms' spin on two O, one O atom nearby moves 1.0 Å, and then has 1 O at 1.23 Å, while one other O atom moves 1.0 Å. At a charge of +3, with one unpaired electron and 84% of the atoms' spin on three O, one O atom nearby moves 2.0 Å, into the empty site, and then has 2 O at 1.36 to 1.41 Å.", "At a charge of +2, HSE06 leaves a force of 2.3 eV/Å, net of any in the perfect cell, on an atom, so that state might gain up to some tenths of an eV by relaxing.", "In the study in r²SCAN, the last hole at a charge of +3 is bound hardly more deeply, if at all, than one that traps itself in the perfect crystal, which gains 0.47 eV with its self-interaction avoided. So it may belong or pass to the host, and that charge may not be stable. In such a compound of Ti, HSE06's gap may be too wide as well as too narrow, and the levels' depths err with it."]}, "run_times": {"this_property": ["Our DFT code, r²SCAN single point (28 atoms, 36 k-points): 11 s on 4 vCPUs (AMD EPYC 9R45).", "Our DFT code, HSE06 single point with band energies (28 atoms, 32 k-points, bands at 3 k-points): 2.1 min on 16 vCPUs (AMD EPYC).", "Our DFT code, r²SCAN single point with band energies (28 atoms, 64 k-points, bands at 4 k-points): 30 s on 4 vCPUs (AMD EPYC).", "Our DFT code, r²SCAN DFPT Γ-point phonons, permittivity and Born charges with their ground state (28 atoms, 64 k-points, further k-points of its own for the field's response): 11 min on 4 vCPUs (Intel Xeon Platinum 8259CL).", "pydefect, finite-size charge corrections, 58 runs: 2 to 5 s each on 4 vCPUs, summing to 2.3 min.", "Its runs, timed or not, include those on the perfect crystal, and the semilocal search for the defect's structures."]}}